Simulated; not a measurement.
{"series": "Capture at the (+3/+2) level of C on an anion's site, in several hosts", "what_changes": "the host", "about": "These values are gathered from the members' own records, and the series may have further members that aren't given here. A pair of members is compared in the methods that have both. The methods disagree on it if two put it in opposite orders, each by more than any stated margin, and it's otherwise too close to tell if one is within that margin. Signs are counted likewise. A percentage is null where the mean size is within the margin. Agreement between methods doesn't show that they're right.", "quantities": [{"quantity": "the level above the valence band, in eV"}, {"quantity": "the mean of the two charges' relaxation energies, in eV", "methods_and_checks": ["DFT, in supercells of 120 to 224 sites, with the screened hybrid HSE06, r²SCAN with 1/ε∞ of exact exchange (DD-r²SCAN), the middle-range hybrid HISS and plain r²SCAN. Each has its own band edges and its own curves, along the line between the two charges' minima. A small v is a vacancy. These missed their lab check: 20 in HSE06, mostly in GaN, were too large by 0.17 eV on average (53% of their mean), as an offset and not a factor, though changes within a host were good to 28%."], "members": [{"member": "C_O in wurtzite ZnO", "note": "+3 is never the stable charge. Its own record has further notes.", "DD-r²SCAN": 1.06, "r²SCAN": 0.8}, {"member": "C_O in rutile SnO₂", "note": "Its own record has further notes. In C_O(+3), C has left its site. In C_O(+2), C has left its site. Its +3 is a form that was reached from a neighbouring charge, 1.22 eV (43% of the gap) under the search's, and other members may have such a form uncounted. HSE06's and r²SCAN's rest on an extended curve. In DD-r²SCAN the relaxation energy of C_O(+2) is from a calculated point that the curves leave out, where the carrier has partly spread.", "HSE06": 1.89, "DD-r²SCAN": 2.03, "HISS": 2.18, "r²SCAN": 1.73}, {"member": "C_O in monoclinic ZrO₂", "note": "It lies on site 2 of O's 2 kinds (3 Zr at a mean 2.09 Å in the crystal). +2 is never the stable charge. Its own record has further notes. In C_O(+3), C has left its site. HSE06's, DD-r²SCAN's, HISS's and r²SCAN's rest on an extended curve.", "HSE06": 2.76, "DD-r²SCAN": 2.91, "HISS": 3.13, "r²SCAN": 2.49}, {"member": "C_N in wurtzite AlN", "note": "+3 is never the stable charge. +2 is never the stable charge. Its own record has further notes.", "HSE06": 1.34, "DD-r²SCAN": 1.45, "HISS": 1.54, "r²SCAN": 1.17}, {"member": "C_O in Hf₀.₅Zr₀.₅O₂ in hafnia's polar orthorhombic form, with Hf and Zr in alternate (001) planes", "note": "Its own record has further notes. In C_O(+3), C has left its site. In C_O(+2), C has left its site.", "HSE06": 1.13, "DD-r²SCAN": 1.16, "HISS": 1.21, "r²SCAN": 1.07}, {"member": "C_O in monoclinic HfO₂", "note": "It lies on site 2 of O's 2 kinds (3 Hf at a mean 2.08 Å in the crystal). +2 is never the stable charge. Its own record has further notes. In C_O(+3), C has left its site.", "DD-r²SCAN": 1.2, "HISS": 1.24, "r²SCAN": 1.09}, {"member": "C_O in polar orthorhombic HfO₂", "note": "It lies on site 2 of O's 2 kinds (4 Hf at a mean 2.18 Å in the crystal). Its own record has further notes. In C_O(+3), C has left its site. In C_O(+2), C has left its site.", "HSE06": 1.19, "DD-r²SCAN": 1.23, "HISS": 1.27, "r²SCAN": 1.13}, {"member": "C_O in α-Al₂O₃", "note": "Its own record has further notes. In C_O(+3), C has left its site. In C_O(+2), C has left its site.", "HSE06": 1.71, "DD-r²SCAN": 1.85, "HISS": 1.84, "r²SCAN": 1.68}]}, {"quantity": "the classical barrier to capturing an electron, in eV, where the level is in the gap and the curves give one under 2.5", "methods_and_checks": ["DFT, in supercells of 120 to 224 sites, with the screened hybrid HSE06, r²SCAN with 1/ε∞ of exact exchange (DD-r²SCAN), the middle-range hybrid HISS and plain r²SCAN. Each has its own band edges and its own curves, along the line between the two charges' minima. A small v is a vacancy. These missed their lab check: half of 16 in HSE06 were 0.12 to 2.3 eV where the measured activation energy is under 0.09, so a high one doesn't show that the real capture is slow."], "members": [{"member": "C_O in wurtzite ZnO", "note": "+3 is never the stable charge. Its own record has further notes. HSE06's, DD-r²SCAN's and r²SCAN's rest on an extended curve.", "r²SCAN": 0.04}, {"member": "C_O in rutile SnO₂", "note": "Its own record has further notes. In C_O(+3), C has left its site. In C_O(+2), C has left its site. Its +3 is a form that was reached from a neighbouring charge, 1.22 eV (43% of the gap) under the search's, and other members may have such a form uncounted. HSE06's, DD-r²SCAN's, HISS's and r²SCAN's rest on an extended curve."}, {"member": "C_O in monoclinic ZrO₂", "note": "It lies on site 2 of O's 2 kinds (3 Zr at a mean 2.09 Å in the crystal). +2 is never the stable charge. Its own record has further notes. In C_O(+3), C has left its site. HSE06's is 0.1 to 0.4, by where the extension begins."}, {"member": "C_N in wurtzite AlN", "note": "+3 is never the stable charge. +2 is never the stable charge. Its own record has further notes. HSE06's is over 2.5."}, {"member": "C_O in Hf₀.₅Zr₀.₅O₂ in hafnia's polar orthorhombic form, with Hf and Zr in alternate (001) planes", "note": "Its own record has further notes. In C_O(+3), C has left its site. In C_O(+2), C has left its site."}, {"member": "C_O in monoclinic HfO₂", "note": "It lies on site 2 of O's 2 kinds (3 Hf at a mean 2.08 Å in the crystal). +2 is never the stable charge. Its own record has further notes. In C_O(+3), C has left its site."}, {"member": "C_O in polar orthorhombic HfO₂", "note": "It lies on site 2 of O's 2 kinds (4 Hf at a mean 2.18 Å in the crystal). Its own record has further notes. In C_O(+3), C has left its site. In C_O(+2), C has left its site."}, {"member": "C_O in α-Al₂O₃", "note": "Its own record has further notes. In C_O(+3), C has left its site. In C_O(+2), C has left its site. HSE06's is over 2.5."}]}, {"quantity": "the classical barrier to capturing a hole, in eV, where the level is in the gap and the curves give one under 2.5", "methods_and_checks": ["DFT, in supercells of 120 to 224 sites, with the screened hybrid HSE06, r²SCAN with 1/ε∞ of exact exchange (DD-r²SCAN), the middle-range hybrid HISS and plain r²SCAN. Each has its own band edges and its own curves, along the line between the two charges' minima. A small v is a vacancy. These missed their lab check: half of 16 in HSE06 were 0.12 to 2.3 eV where the measured activation energy is under 0.09, so a high one doesn't show that the real capture is slow."], "members": [{"member": "C_O in wurtzite ZnO", "note": "+3 is never the stable charge. Its own record has further notes.", "HSE06": 0.0, "DD-r²SCAN": 0.06, "HISS": 0.05}, {"member": "C_O in rutile SnO₂", "note": "Its own record has further notes. In C_O(+3), C has left its site. In C_O(+2), C has left its site. Its +3 is a form that was reached from a neighbouring charge, 1.22 eV (43% of the gap) under the search's, and other members may have such a form uncounted.", "HSE06": 0.03, "DD-r²SCAN": 0.05, "HISS": 0.02}, {"member": "C_O in monoclinic ZrO₂", "note": "It lies on site 2 of O's 2 kinds (3 Zr at a mean 2.09 Å in the crystal). +2 is never the stable charge. Its own record has further notes. In C_O(+3), C has left its site. HSE06's is not found, as the level stops moving. r²SCAN's rests on an extended curve."}, {"member": "C_N in wurtzite AlN", "note": "+3 is never the stable charge. +2 is never the stable charge. Its own record has further notes.", "DD-r²SCAN": 0.07, "HISS": 0.07}, {"member": "C_O in Hf₀.₅Zr₀.₅O₂ in hafnia's polar orthorhombic form, with Hf and Zr in alternate (001) planes", "note": "Its own record has further notes. In C_O(+3), C has left its site. In C_O(+2), C has left its site."}, {"member": "C_O in monoclinic HfO₂", "note": "It lies on site 2 of O's 2 kinds (3 Hf at a mean 2.08 Å in the crystal). +2 is never the stable charge. Its own record has further notes. In C_O(+3), C has left its site."}, {"member": "C_O in polar orthorhombic HfO₂", "note": "It lies on site 2 of O's 2 kinds (4 Hf at a mean 2.18 Å in the crystal). Its own record has further notes. In C_O(+3), C has left its site. In C_O(+2), C has left its site."}, {"member": "C_O in α-Al₂O₃", "note": "Its own record has further notes. In C_O(+3), C has left its site. In C_O(+2), C has left its site.", "HSE06": 0.06, "r²SCAN": 0.0}]}]}